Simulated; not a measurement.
{"formula": "Ba2Au2P", "space_group": "C2/m", "property": "Mössbauer parameters", "of": {"nucleus": "197Au"}, "method": {"name": "r²SCAN+rVV10", "program": "dft", "known_error": "Those of linear gold(I) were 11 to 38% too small, and those of square-planar gold(III) up to 1.9 mm/s off, most of all where the measured one is near zero."}, "notes": ["Spin–orbit coupling is left out, which can move the gradients at and beside Au. In our tests it moved some heavy elements' by next to nothing, and Bi's in Bi₂Se₃ by over half.", "Where the asymmetry is near 1, the signs and Vzz's axis say little.", "The line was fitted to shifts from −1.47 to +2.45 mm/s, so one outside that range may be further off."], "structure": {"cell": {"a": 11.936, "b": 4.374, "c": 12.591, "beta": 117.74}, "sites": [["Ba", "4i", 0.066, 0, 0.3645], ["Ba", "4i", 0.1983, 0, 0.1179], ["Au", "4i", 0.3727, 0, 0.41], ["Au", "4i", 0.4757, 0, 0.1073], ["P", "4i", 0.2338, 0, 0.6689]], "relaxed_in": "r²SCAN+rVV10", "starting_structure": "a calculated one from the Alexandria database"}, "values": {"sites": {"Au1": {"isomer_shift_mm_per_s": null, "quadrupole_splitting_mm_per_s": 6.21, "Vzz_1e21_V_per_m2": 58.1, "asymmetry": 0.22, "Vzz_axis": "at 89° to its shortest bond (to P)"}, "Au2": {"isomer_shift_mm_per_s": null, "quadrupole_splitting_mm_per_s": -1.08, "Vzz_1e21_V_per_m2": -9.03, "asymmetry": 0.89, "Vzz_axis": "towards a neighbouring P"}}}, "ground_state": {"method": "r²SCAN+rVV10", "program": "dft", "energy_above_hull_meV_per_atom": 87, "magnetic_order": "none"}, "notes_on_the_results": {"notes": ["The parameters are for atoms at rest. Velocities are for the γ ray of 77.3 keV. The splitting has the sign of eQVzz, for the ground level's tabulated quadrupole moment Q of +547 mb (Stone, IAEA, INDC(NDS)-0833, 2021). A site's number counts its element's sites in the structure's order.", "At Au1 the isomer shift comes out as +4.21 mm/s.", "At Au2 the isomer shift comes out as +7.38 mm/s.", "By Löwdin's projections in the DFT code, Au1's d orbitals hold 9.62 electrons, and dxy + dx²−y² − (dxz + dyz)/2 − dz² is −0.05, with z along the axis of Vzz; Au2's d orbitals hold 9.74 electrons, and dxy + dx²−y² − (dxz + dyz)/2 − dz² is +0.01, with z along the axis of Vzz. These counts move charge from anions to cations, so they compare only between sites with like neighbours, and to about 0.03 electron. A positive imbalance makes Vzz more positive, but uneven p orbitals, which aren't counted, often outweigh it.", "The isomer shift is against a source in Pt, from the density at the nucleus by a straight line that is fitted to the measured shifts of 12 sites. It misses those by nearly a fifth of their range, so the shift isn't given as a value."]}, "run_times": {"this_property": ["r²SCAN+rVV10 single point with electric field gradients (10 atoms, 1,600 k-points): 2.4 min on 16 vCPUs (Intel Xeon).", "r²SCAN+rVV10 single point with electric field gradients on a coarser k-mesh as a check (10 atoms, 675 k-points): 2.4 min on 4 vCPUs (Intel Xeon).", "r²SCAN+rVV10 single point (10 atoms, 400 k-points): 22 s on 16 vCPUs (AMD EPYC).", "Together these used 54 vCPU-minutes."]}}